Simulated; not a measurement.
{"formula": "BaHfSb2", "space_group": "R-3m", "property": "orbital make-up of the electronic states", "method": {"name": "r²SCAN+rVV10, with Löwdin's projections of the states", "program": "our DFT code", "known_error": "In our tests on 61 crystals, our DFT code and VASP agreed within 0.05 eV on a centre and 1 point on a share nine times in ten, but another choice of orbitals often changes a share by 10 to 60% of itself, and typically moves a centre by 0.1 eV, or by 0.3 for an early metal's d and 0.7 for a metal's p."}, "notes": ["Our DFT code projects the states on free atoms' orbitals, made orthogonal by Löwdin's method, and our own script averages over energy, so counts and shares are approximate.", "A shell's centre is the mean energy of the middle 80% of its filled states, over all its element's atoms, and its marks are the means around their 10% and 90% points. Its count includes its share of the bonds, so a formally empty shell has one too.", "Energies are from the Fermi level, and states are counted down to −17 eV. A shell may have gaps between its marks, so its centre is a mean and needn't be a level. Weight in a distant band can pull a mark far out, and the centre too.", "Densities of states are of both spins, and are converged to about 5%, except beside narrow peaks and in dips. Those at the Fermi level are averaged over about 0.1 eV, so beside a steep edge they take in its tail.", "The rest of the states lies in shells that aren't named, such as most elements' outer s, or in no orbital, as between the atoms. Most metals' empty p shells aren't projected on, so their neighbours' counts and shares take in part of that weight.", "The empty d shell of Ba is projected on for the shares, and not for the counts.", "The d shell of Ba is wide enough to take in part of the neighbours' states, so its weight at the Fermi level can be too high.", "These states are calculated without spin–orbit coupling, which would split Ba 5p, Hf 5d and Sb 5p."], "structure": {"cell": {"a": 4.338, "c": 23.423}, "sites": [["Ba", "3a", 0, 0, 0], ["Hf", "3b", 0, 0, 0.5], ["Sb", "6c", 0, 0, 0.2333]], "relaxed_in": "r²SCAN+rVV10", "starting_structure": "a calculated one from the Alexandria database"}, "values": {"filled_shells": {"Ba 5p": {"electrons_per_atom": 6.0, "centre_eV": -13.73, "lower_mark_eV": -14.0, "upper_mark_eV": -13.1}, "Hf 5d": {"electrons_per_atom": 2.8, "centre_eV": null, "lower_mark_eV": null, "upper_mark_eV": -1.1}, "Sb 5s": {"electrons_per_atom": 1.7, "centre_eV": -9.06, "lower_mark_eV": -10.0, "upper_mark_eV": -7.3}, "Sb 5p": {"electrons_per_atom": 4.2, "centre_eV": -2.27, "lower_mark_eV": -3.9, "upper_mark_eV": -0.9}}, "states_at_the_fermi_level_per_eV_per_atom": 0.17, "mean_states_per_eV_per_atom_in_ranges_from_the_fermi_level": {"−1.5 to 0 eV": 0.5, "−0.3 to 0 eV": 0.17, "0 to 0.3 eV": 0.19, "0 to 1.5 eV": 0.39}, "shares_at_the_fermi_level_percent": {"Sb 5p": 38, "Hf 5d": 33, "Ba 5d": 24, "the rest": 4}, "states_at_the_fermi_level_per_eV_per_atom_of_its_element": {"Ba 5d": 0.17, "Hf 5d": 0.23, "Sb 5s": 0.002, "Sb 5p": 0.13}}, "ground_state": {"method": "r²SCAN+rVV10", "program": "our DFT code", "energy_above_hull_meV_per_atom": 8, "magnetic_order": "none"}, "notes_on_the_results": {"notes": ["Part of Hf 5d lies far down, among the s bands, which pull its lower mark down to −7.3 eV, and can pull its centre too, which comes out at −2.56 eV, so neither is given as a value.", "Within 1.5 eV of the Fermi level the density of states, per eV and atom and averaged over about 0.1 eV, is highest (0.87) at the lower end of that range. Within 1.5 eV of the Fermi level it is lowest (0.17) at −0.20 eV."]}, "run_times": {"this_property": ["Our DFT code, r²SCAN+rVV10 single point with density of states, 2 runs (4 atoms, 10×10×10 k-mesh, 18×18×18 k-mesh for the density of states): 21 to 24 s each on 16 vCPUs (AMD EPYC).", "Of these, the runs added for the analysis of the shells (methods run: r²SCAN+rVV10) used 6.4 vCPU-minutes.", "Of these, the runs added for the analysis of the Fermi level (methods run: r²SCAN+rVV10) used 5.6 vCPU-minutes.", "A calculation may also rest on runs that weren't added for it."]}}